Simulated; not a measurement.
{"formula": "SrTiO3", "space_group": "P2_1/m", "property": "Seebeck coefficient against doping and temperature", "of": {"carriers": "electrons"}, "method": {"name": "Boltzmann equation at a constant relaxation time, on HSE06's bands with spin–orbit coupling", "program": "The DFT code and BoltzTraP2 26.3.1", "known_error": "In our only tests with gaps over 1 eV in r²SCAN, on three oxides and TiCoSb, whose gaps reach 2.2 eV, it fell short of all 14 measured coefficients, typically by a third. Our tests had bands that were fitted to HSE06's levels at fewer k-points."}, "notes": ["Each mass is that of one parabolic band with as many electrons and the same conductivity or Seebeck coefficient.", "The values without an axis are for grains of all orientations side by side. In so low a symmetry the axes are the conductivity's principal ones, which are found anew at each doping and temperature.", "While one sign of carrier conducts, the coefficient depends on how the relaxation time changes with energy, and not on its length. The second set of values has scattering in proportion to the density of states, which in doped crystals missed measurements by more, nearly always falling short, and sometimes had the wrong sign.", "Doping only moves the Fermi level in the static crystal's bands, which is crude at 10²¹ per cm³. Phonon drag and polarons are left out, and whether the crystal can be so doped or so heated isn't calculated.", "The remaining notes are on the crystal's structure and ground state.", "In a wide-gap oxide of Ti, V, Nb, Ta, Mo or W, the gap in r²SCAN is typically 0 to 15% below the measured edge of absorption, by our tests."], "caution": "Some of these results are doubtful; see the notes after them.", "structure": {"cell": {"a": 5.807, "b": 3.863, "c": 7.85, "beta": 111.88}, "sites": [["Sr", "2e", 0.0531, 0.25, 0.3073], ["Ti", "2e", 0.4811, 0.25, 0.8385], ["O", "2e", 0.1928, 0.25, 0.6422], ["O", "2e", 0.5648, 0.25, 0.1097], ["O", "2e", 0.7456, 0.25, 0.7814]], "relaxed_in": "r²SCAN", "starting_structure": "a calculated one from the Open Quantum Materials Database"}, "values": {"net_doping_per_cm3": [1e+18, 1e+19, 1e+20, 1e+21], "seebeck_coefficient_microvolt_per_K": {"300 K": [-711, -513, -318, -150], "600 K": [-819, -621, -423, -232], "900 K": [-874, -676, -478, -283]}, "seebeck_coefficient_with_scattering_by_density_of_states_microvolt_per_K": {"300 K": [-639, -440, -246, -72], "600 K": [-751, -553, -355, -168], "900 K": [-836, -638, -440, -252]}, "seebeck_coefficient_by_axis_microvolt_per_K": {"best conducting": {"300 K": [-727, -529, -334, -165], "600 K": [-833, -635, -437, -245], "900 K": [-887, -689, -491, -295]}, "second": {"300 K": [-694, -496, -301, -128], "600 K": [-799, -600, -403, -213], "900 K": [-852, -654, -456, -261]}, "third": {"300 K": [-705, -507, -313, -149], "600 K": [-814, -616, -418, -226], "900 K": [-870, -671, -473, -278]}}, "conductivity_over_relaxation_time_1e18_per_ohm_m_s": {"300 K": [0.0047, 0.047, 0.46, 3.8], "600 K": [0.0027, 0.027, 0.27, 2.5], "900 K": [0.002, 0.02, 0.2, 1.9]}, "conductivity_over_relaxation_time_by_axis_1e18_per_ohm_m_s": {"best conducting": {"300 K": [0.0064, 0.063, 0.63, 5.6], "600 K": [0.0042, 0.042, 0.41, 3.9], "900 K": [0.0033, 0.033, 0.33, 3.1]}, "second": {"300 K": [0.0053, 0.052, 0.51, 3.9], "600 K": [0.0026, 0.026, 0.26, 2.2], "900 K": [0.0017, 0.017, 0.17, 1.6]}, "third": {"300 K": [0.0025, 0.025, 0.24, 2.0], "600 K": [0.0014, 0.014, 0.14, 1.3], "900 K": [0.001, 0.01, 0.1, 0.96]}}, "fermi_level_above_the_conduction_band_bottom_eV": {"300 K": [-0.15, -0.09, -0.03, 0.05], "600 K": [-0.38, -0.26, -0.14, -0.01], "900 K": [-0.62, -0.45, -0.27, -0.08]}, "conductivity_mass_in_electron_masses": {"300 K": [6.0, 6.0, 6.1, 7.3], "600 K": [10, 10, 10, 11], "900 K": [14, 14, 14, 15]}, "seebeck_mass_in_electron_masses": {"300 K": [5.4, 5.4, 5.5, 6.1], "600 K": [6.2, 6.2, 6.2, 6.3], "900 K": [6.4, 6.4, 6.4, 6.4]}, "highest_power_factor_over_relaxation_time_1e10_W_per_m_K2_s": {"300 K": 8.6, "600 K": 13, "900 K": 15}, "doping_at_that_power_factor_per_cm3": {"300 K": 1e+21, "600 K": 1e+21, "900 K": 1e+21}, "seebeck_coefficient_at_that_power_factor_microvolt_per_K": {"300 K": -150, "600 K": -232, "900 K": -283}, "gap_of_these_bands_eV": 5.79}, "ground_state": {"method": "r²SCAN", "program": "dft", "energy_above_hull_meV_per_atom": 82, "magnetic_order": "none"}, "notes_on_the_results": {"notes": ["The electrons are so heavy that they may hop rather than move in bands, which the calculation assumes.", "HSE06's levels were calculated at every k-point. A rough fit to them, from r²SCAN's bands, served only to choose the first of those k-points.", "The bands have a gap of 5.79 eV, against a gap of 4.49 eV in r²SCAN with spin–orbit coupling.", "Within 0.3 eV of their bottom, the conduction bands have minima at Γ (one valley), at Γ (one valley, 0.09 eV higher), at a point near k = (0.03, 0.39, −0.46) (2 valleys, 0.11 eV higher), at the zone-boundary point k = (0, 0.5, 0.5) (one valley, 0.14 eV higher) and further off at other points. Here k is in the reciprocal axes of the conventional cell. Valleys with a barrier of under 15 meV between them count as one. Where two bands cross, the interpolation can make the crossing look like a valley.", "The sums count the calculated bands' states within 1.2 eV of the band edges, with BoltzTraP2's limit on the Fermi function's argument (fd._FD_XMAX) set to 60. For the second set, our script finds the mean squared velocity at each energy in bins of 0.005 meV, on up to eight randomly shifted k-meshes.", "BoltzTraP2 interpolated the bands from 211 k-points that symmetry leaves distinct, and misses further points near the edges by about 3 meV. As a check, the sums were repeated with those further points in the interpolation, with other random shifts. That changes the given tables of Seebeck coefficients and conductivities by 4% or less, with a coefficient's size taken as at least 86 μV/K and at most 500.", "The highest power factor is sought among the dopings of 10¹⁷ to 10²¹ per cm³ that give the coefficient the carriers' own sign, and leave the Fermi level within 0.5 eV of the gap. At 300, 600 and 900 K it is still rising at one of those limits.", "The remaining notes are on the crystal's structure and ground state.", "The crystal lies 82 meV per atom above another structure of this formula, one from the Materials Project in space group I4/mcm."]}, "run_times": {"this_property": ["r²SCAN+SOC single point with band energies, 4 runs (10 atoms, 60 k-points): from 9 s (bands at 15 k-points) to 25 s (bands at 149 k-points) on 16 vCPUs (AMD EPYC), summing to 57 s.", "Gaussian-process model of a hybrid's correction to the bands, 4 runs: 2 s each on 4 vCPUs (Intel Xeon), summing to 8 s.", "HSE06+SOC single point with band energies, 3 runs (10 atoms, 45 k-points, light settings): from 50 s to 68 s (both of those: bands at 12 k-points) on 16 vCPUs (AMD EPYC), summing to 2.9 min.", "HSE06+SOC single point with band energies, 3 runs (10 atoms, 45 k-points, light settings): from 4.5 min (bands at 115 k-points) to 6.6 min (bands at 116 k-points) on 16 vCPUs (Intel Xeon), summing to 16 min.", "BoltzTraP2, band interpolation and Boltzmann transport, 2 runs (10 atoms, 14 bands): 37 s (251 irreducible k-points) and 41 s (211 irreducible k-points) on 4 vCPUs (AMD EPYC).", "BoltzTraP2, band interpolation and search for valleys (10 atoms, 14 bands, 211 irreducible k-points): 4 s on 4 vCPUs (AMD EPYC).", "Together these used 5.4 vCPU-hours."]}}